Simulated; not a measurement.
{"formula": "Ag2AuPSe4", "space_group": "I-4", "property": "Mössbauer parameters", "of": {"nucleus": "197Au"}, "method": {"name": "r²SCAN+rVV10", "program": "dft", "known_error": "Those of linear gold(I) were 11 to 38% too small, and those of square-planar gold(III) up to 1.9 mm/s off, most of all where the measured one is near zero."}, "notes": ["Spin–orbit coupling is left out, which can move the gradients at and beside Au. In our tests it moved some heavy elements' by next to nothing, and Bi's in Bi₂Se₃ by over half.", "The line was fitted to shifts from −1.47 to +2.45 mm/s, so one outside that range may be further off.", "The remaining notes are on the crystal's structure and ground state.", "r²SCAN+rVV10 puts Cu's and Ag's filled d levels too high, so such a compound's gap is typically 0.6 to 1.1 eV too narrow, and can close."], "values": {"sites": {"Au": {"isomer_shift_mm_per_s": null, "quadrupole_splitting_mm_per_s": -0.42, "Vzz_1e21_V_per_m2": -3.93, "asymmetry": 0, "Vzz_axis": "along c"}}}, "structure": {"cell": {"a": 5.935, "c": 11.111}, "sites": [["Ag", "2a", 0, 0, 0], ["Ag", "2c", 0, 0.5, 0.25], ["Au", "2b", 0, 0, 0.5], ["P", "2d", 0, 0.5, 0.75], ["Se", "8g", 0.2172, 0.2775, 0.6348]], "relaxed_in": "r²SCAN+rVV10", "starting_structure": "a calculated one from the Alexandria database"}, "ground_state": {"method": "r²SCAN+rVV10", "program": "dft", "energy_above_hull_meV_per_atom": 106, "magnetic_order": "none"}, "notes_on_the_results": {"notes": ["The parameters are for atoms at rest. Velocities are for the γ ray of 77.3 keV. The splitting has the sign of eQVzz, for the ground level's tabulated quadrupole moment Q of +547 mb (Stone, IAEA, INDC(NDS)-0833, 2021).", "At Au the isomer shift comes out as −1.76 mm/s.", "By Löwdin's projections in the DFT code, Au's d orbitals hold 9.77 electrons, and dxy + dx²−y² − (dxz + dyz)/2 − dz² is −0.01, with z along the axis of Vzz. These counts move charge from anions to cations, so they compare only between sites with like neighbours, and to about 0.03 electron. A positive imbalance makes Vzz more positive, but uneven p orbitals, which aren't counted, often outweigh it.", "The isomer shift is against a source in Pt, from the density at the nucleus by a straight line that is fitted to the measured shifts of 12 sites. It misses those by nearly a fifth of their range, so the shift isn't given as a value."]}, "run_times": {"this_property": ["r²SCAN+rVV10 single point with electric field gradients (8 atoms, 200 k-points): 36 s on 4 vCPUs (Intel Xeon).", "r²SCAN+rVV10 single point (8 atoms, 200 k-points): 34 s on 4 vCPUs (AMD EPYC).", "Together these used 4.7 vCPU-minutes."]}}